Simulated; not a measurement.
{"film": "amorphous InGaZnO₄ of low density (5.53 g/cm³)", "defect": "an oxygen vacancy", "method": "Plane-wave PAW DFT in VASP 6.6.1, with the potentials In_d, Ga_d_GW, Zn, O and H, at 450 eV, in a periodic amorphous cell of about 72 metal atoms, made self-consistent at the one k-point (¼, ¼, ¼). Each run begins with a rough one in PBEsol, which in a charged cell gives a BRMIX warning, as it starts from neutral atoms. Every run is a single point at a structure that r²SCAN relaxed in our DFT code, in a cell that a learned potential had quenched. A defect's structure is a minimum from a search about one site. It needn't be the lowest there, nor its charge the stable one. The cell has one defect for about 100 O, and a uniform background cancels any charge. Its O are matched to the perfect film's by the least movement, which also names any vacant site, and a distance from the defect is from the nearest of that site and its H. r²SCAN and LAK are meta-GGAs, and HSE06 is a screened hybrid. A shift is a core electron's binding energy, as XPS sees it, less its element's mean in the perfect cell. An initial-state shift has no hole, and is that of the depth of r²SCAN's 1s level, for the metals too. A shift with the hole comes from the cost in total energy of taking an electron from one atom's O 1s, In 3d, Ga 2p or Zn 2p shell and out of the cell, while the valence electrons relax, without spin, and the atoms and the other core electrons are held. That cost less the 1s level's depth is set against its mean over eight O, or two atoms of that metal, drawn at random from the perfect cell, and the difference is added to the initial-state shift. A defect's cell is aligned with the perfect one on the levels of the half of the atoms that lie furthest from the defect. The atoms described are any hydroxyl's O, the nearest metal to any H on metal and, where electrons are trapped, the nearby metal or pair of metals whose spheres gain most s electrons in r²SCAN. Beside an H, those must also match the metals that hold the electrons in our DFT code. If that leaves no O or no metal, the most changed one is added, which is that within 4 Å whose 1s level the defect moves most, up or down. In, Ga and Zn count as bonded to O within 2.65, 2.35 and 2.5 Å, and to H within 2.45, 2.2 and 2.25, and H to O within 1.3.", "film's_making": "The film is modelled by 8 cubic, periodic and stoichiometric cells of 168 atoms, with no surface and no hydrogen of their own. A learned potential cooled each from a melt, at 10 K/ps from 1,900 to 700 K, in a swollen box that it then released, which left it less dense, with wider voids. r²SCAN relaxed the cells to zero pressure, though a cube keeps a shear stress of about 1 GPa, and aged them: it put a vacancy (neutral, and +2) or a proton at each O, or a hydride beside each metal atom, relaxed, undid that and relaxed again, and kept any form that was over 0.04 eV lower with no O–O or metal–metal bond. A wider search can still find lower ones. A sputtered or ALD film isn't made so, and its structure may differ.", "known_errors": "An initial-state shift can have the wrong sign beside a defect: in our first 450 or so defects, r²SCAN's hole added 0.4 to 1.0 eV at a hydroxyl, and took 0.3 to 1.0 eV from a metal with trapped electrons, 0.2 ± 0.1 from a hydride's metal and 0.1 ± 0.2 from an O beside a vacancy. Beside a charged defect that was alone, with no free carriers, the shifts would be roughly 0.2 eV higher for each positive charge and lower for each negative one, which can be 100% of them, and that isn't added. The few drawn atoms leave the zero of the shifts with a hole unsure by about 0.04 eV, or 8% of a shift of 0.5 eV. In five defects' cells, a cutoff of 600 eV or four k-points moved r²SCAN's shifts by at most 0.01 eV, or 2% of their mean size. Between gases, such shifts were within about 5% of those of PySCF with all electrons, though each metal had only two or three gases. No larger cell was tried, and no second code has repeated a film.", "lab_check": "Against hydroxyls' measured O 1s shifts in eight crystalline hydroxides and oxyhydroxides, r²SCAN's were 14% (0.16 eV) off on average, mostly too small, which passes our bar of 25%. LAK's and HSE06's were 12% off. In amorphous InGaZnO₄, ZnGa₂O₄ and ZnAl₂O₄, seven separations of O 1s from a metal's line, less the same in that metal's own oxide, were 92% (0.23 eV) off in r²SCAN, which misses that bar, though the sources themselves scatter by 0.1 to 0.3 eV. The shifts of metal–metal bonds in GaSe and InSe had the right sign and were 33% too small, but are too few for a test. No shift at a vacancy or a hydride was checked.", "series": "XPS shifts: oxygen vacancies in amorphous InGaZnO₄ of low density (5.53 g/cm³)", "cell": {"name": "cell 4, site 114, from a later search", "atoms_with_no_defect": "In24 Ga24 Zn24 O96", "side_Å": 13.16, "film's_density_g/cm³": 5.53}, "charge": "+2", "metals_about_the_vacant_site_in_the_perfect_film": "InGaZn2", "atoms_within_4_Å_of_the_defect_or_described_below,_by_their_numbers_in_this_cell,_xyz_in_Å": "the vacant site: 0.00 0.00 0.00; O 147: 1.06 0.49 0.92; Zn 66: 0.08 -1.18 0.93; O 131: -1.62 1.55 0.10; Ga 24: -0.16 1.96 1.11; In 8: 1.58 -0.70 -1.61; O 118: -1.66 -1.80 -0.12; O 104: 1.30 -2.54 0.10; Ga 35: 2.96 0.47 1.04; Zn 71: -2.92 -0.75 -1.23; Zn 60: -1.77 2.13 -1.73; O 161: 2.07 1.21 -2.21; O 77: 3.27 -0.66 -0.33; O 98: -0.29 -2.26 2.53; O 120: 0.36 -1.02 -3.27; O 80: -2.26 0.44 -2.57; O 128: 0.65 3.38 0.30; O 156: -0.79 1.95 2.81; Zn 49: -2.14 -2.66 1.77; Ga 26: -1.45 -3.51 -0.96", "atoms": [{"line": "O 1s of atom 118", "is": "the most changed O within 4 Å", "neighbours_(and_how_many_O_each_metal_has)": "Ga at 1.91 Å (4 O), Zn at 1.98 Å (4 O), Zn at 2.12 Å (4 O), Zn at 2.13 Å (5 O)", "from_the_defect_Å": 2.46, "in_the_perfect_film": "Ga at 1.83 Å (4 O), Zn at 1.88 Å (4 O), Zn at 1.90 Å (5 O)", "moved_from_there_Å": 0.4, "initial-state_shift_in_r²SCAN_eV": 0.5, "of_which_the_change_from_the_perfect_film_eV": 0.89, "shift_with_the_hole_eV": {"r²SCAN": 0.34, "LAK": 0.33, "HSE06": 0.31}}, {"line": "Zn 2p of atom 71", "is": "the most changed metal within 4 Å", "neighbours": "O at 1.91, 1.96, 1.98 and 2.18 Å; nearest metal Ga at 2.78 Å", "from_the_defect_Å": 3.26, "in_the_perfect_film": "O at 1.90, 1.93, 2.03, 2.22 and 2.27 Å; nearest metal Zn at 2.77 Å", "moved_from_there_Å": 1.05, "initial-state_shift_in_r²SCAN_eV": -0.27, "of_which_the_change_from_the_perfect_film_eV": 0.43, "shift_with_the_hole_eV": {"r²SCAN": -0.22, "LAK": -0.22, "HSE06": -0.22}}], "other_atoms_within_4_Å": {"columns": "the atom (and its neighbours), its distance from the defect in Å, its initial-state shift in r²SCAN, and the change in that from the perfect film, in eV", "rows": ["O 147 (Ga2Zn, was InGa2Zn) 1.48 0.69 0.68", "Zn 66 (4 O) 1.51 0.60 0.39", "O 131 (InGaZn, was InGaZn2) 2.25 -0.22 0.22", "Ga 24 (4 O, was 5 O) 2.26 -0.46 -0.38", "In 8 (5 O) 2.36 0.27 0.41", "O 104 (InGaZn2, was GaZn2) 2.86 -0.06 0.12", "Ga 35 (4 O) 3.18 0.17 0.28", "Zn 60 (4 O) 3.26 -0.46 0.04", "O 161 (InGaZn, was InGaZn2) 3.26 -0.03 -0.22", "O 77 (InGaZn) 3.35 -0.49 -0.05", "O 98 (Zn4, was Zn5) 3.41 0.22 -0.17", "O 120 (InGaZn) 3.44 -0.01 0.33", "O 80 (GaZn2) 3.45 -0.27 0.29", "O 128 (Ga2Zn) 3.46 -0.09 -0.18", "O 156 (Ga2, was Ga2Zn) 3.51 -0.54 -0.54", "Zn 49 (5 O, was 4 O) 3.85 0.18 0.18", "Ga 26 (4 O) 3.92 -0.04 0.41"]}, "initial-state_shifts_in_r²SCAN_of_the_cell's_95_O": {"mean_change_from_the_perfect_film_of_the_11_within_4_Å_eV": 0.13, "greatest_eV": {"here": 0.82, "at_the_same_sites_in_the_perfect_film": 0.95}, "number_over_+0.8_eV": {"here": 2, "at_the_same_sites_in_the_perfect_film": 4}}, "rough_addition_to_the_shifts_beside_the_defect_if_it_were_alone,_with_no_background_or_free_carriers,_as_a_point_charge_in_the_film's_calculated_static_permittivity_eV": 0.46, "mean_seconds_for_one_hole_on_16_vCPUs,_with_the_last_two_starting_from_r²SCAN's_orbitals": {"the start in PBEsol": 196, "r²SCAN": 330, "LAK": 394, "HSE06": 2446}, "run_times": ["r²SCAN ground state, with core levels and field gradients, in VASP, 2 runs (167 to 168 atoms): 605 to 760 s each on 16 vCPUs (AMD EPYC, Intel Xeon).", "single points with a core hole in r²SCAN, then LAK, then HSE06, in VASP, 2 runs (167 atoms): 3,089 to 3,644 s each on 16 vCPUs (AMD EPYC).", "LAK ground state, with core levels and field gradients, in VASP (167 atoms): 1,238 s on 16 vCPUs (AMD EPYC).", "HSE06 ground state, with core levels and field gradients, in VASP (167 atoms): 2,638 s on 16 vCPUs (Intel Xeon)."]}